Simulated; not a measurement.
{"formula": "MgPd6Au5", "space_group": "Immm", "property": "optical response and colour of a metal", "method": {"name": "r²SCAN", "program": "dft", "known_error": "In our tests on 21 metals, its reflectance near 633 nm missed the measured one by 4 percentage points in the median, but by 19 to 28 in copper, TiN and AuAl₂, and in an earlier test by 38 in VN."}, "notes": ["The spectrum is that of independent particles, without local fields or spin–orbit coupling. The free electrons' damping isn't calculated, but taken as 0.1 eV. The transitions between bands are smeared by 0.1 eV, and their lifetimes, which would smooth peaks and dips, are left out.", "A reflectance is a flat surface's at normal incidence, and the colour is that of its mirror reflection in daylight. They and ε are means over polarisations. The film is free-standing and has that mean ε, and the sunlight is AM1.5G. The sphere is far smaller than the wavelength, and a value for a range is a mean over photon energy.", "r²SCAN puts the filled d bands of Au too high, so any transitions from them begin too low, in a true metal by some tenths of an eV.", "The lowest plasmon is taken as the first energy at which ε₁ rises through zero with an ε₂ under 2, or under 5 if that zero is sharp."], "values": {"unscreened_plasma_energy_of_free_electrons_eV": 5.09, "least_unscreened_plasma_energy_over_polarisations_eV": 4.86, "polarisation_of_plasmon_and_onset": "along b", "lowest_plasmon_eV": null, "interband_onset_eV": null, "reflectance_percent": {"450 nm": 53, "550 nm": 57, "633 nm": 61, "650 nm": 62}, "permittivity_at_633_nm": {"ε1": -7.4, "ε2": 17}, "interband_ε2": {"0.5 eV": 62, "0.75 eV": 37, "1 eV": 28, "1.25 eV": 23, "1.5 eV": 20, "2 eV": 16, "3 eV": 11, "5 eV": 5.0}, "plasmonic_quality_−ε1/ε2_at_633_nm": 0.42, "colour_CIELAB": {"L*": 80, "a*": 2, "b*": 4, "C*": 4}, "sunlight_absorbed_by_an_opaque_piece_percent": 36, "daylight_through_a_10_nm_film_percent": 28, "width_of_hyperbolic_range_eV": 0.0, "absorption_of_a_small_sphere_in_water_um2_per_um3": {"400 to 700 nm": 19, "700 to 1350 nm": 5.4}, "mean_interband_ε2_from_800_to_2500_nm": 31}, "structure": {"cell": {"a": 4.118, "b": 7.612, "c": 12.305}, "sites": [["Mg", "2a", 0, 0, 0], ["Pd", "4h", 0, 0.2526, 0.5], ["Pd", "8l", 0, 0.2481, 0.1657], ["Au", "2d", 0.5, 0, 0.5], ["Au", "4i", 0, 0, 0.3333], ["Au", "4j", 0.5, 0, 0.1645]], "relaxed_in": "r²SCAN", "starting_structure": "a calculated one from the Alexandria database"}, "ground_state": {"method": "r²SCAN", "program": "dft", "energy_above_hull_meV_per_atom": 10, "magnetic_order": "none"}, "notes_on_the_results": {"notes": ["The free electrons' plasma energy is 5.09 eV (4.9 along a, 5.4 along b and 4.9 along c). The plasmon is given for light polarised along b, where the crystal conducts best. That polarisation's ε₁ first rises through zero at 5.93 eV, but with an ε₂ of 4.2 that is too damped to count as a plasmon. With such a loss a zero counts only if its width is under a fifth of its energy, and this one's width is more than that energy. That polarisation has no plasmon up to 24 eV.", "For light polarised along b, the ε₂ of the transitions between bands is already over 1 at 0.3 eV, the lowest energy that is looked at, so no onset is given.", "The absorption of a small sphere of it in water has no strong, clear peak between 0.5 and 5 eV, but rises to 87 μm² per μm³ by 5 eV. The sphere's plasmon needs ε₁ near −3.5 and a small ε₂.", "From 5.93 eV to 6.06 eV, ε₁ is negative for one polarisation and positive for another, and that is the widest of several such stretches. But to count as hyperbolic it has to be larger in size than ε₂ in both, and no such range is 0.05 eV wide. Within that stretch it comes nearest at 6.00 eV, where ε is −0.24 + 4.4i along a, 0.03 + 4.2i along b and −0.30 + 4.4i along c."]}, "run_times": {"this_property": ["r²SCAN single point with independent-particle optics (12 atoms, 324 k-points, 162-point k-mesh for the optics, 196 bands, k·p interpolation between the k-points): 3.2 min on 4 vCPUs (AMD EPYC)."]}}